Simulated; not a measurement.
{"formula": "BiGaAl2O6", "space_group": "C2/c", "property": "large polarons", "method": {"name": "r²SCAN, by Fröhlich's model and Feynman's solution of it, from the band masses, the Born charges and the vibrations at Γ", "program": "dft", "known_error": "In our tests on six simple semiconductors and halides, the electrons' coupling lay within 20% of the value that follows from measurements in five (listed by Devreese, arXiv:cond-mat/0004497) and was half of it in CuCl (whose measured phonon we took from memory), and holes, edges of d or f bands and compounds of Pb, Bi or Po weren't tested."}, "notes": ["Spin–orbit coupling is left out. Where an edge is made of the levels of Bi, other than s levels, it can change that carrier's mass severalfold, and the other values change with the mass.", "Masses are in electron masses, at the polar phonons' energy from each band edge, and α is the Fröhlich coupling. The model leaves out short-range forces, which can trap a carrier whatever its α.", "Here k is in the reciprocal vectors of the cell that is given.", "The remaining notes are on the crystal's structure and ground state.", "With spin–orbit coupling a gap in r²SCAN is usually too narrow, so it needn't be nearer the real one than the gap without."], "caution": "Some of these results are doubtful; see the notes after them.", "structure": {"cell": {"a": 8.661, "b": 10.683, "c": 6.055, "beta": 116.12}, "sites": [["Bi", "4e", 0, 0.1044, 0.25], ["Ga", "4e", 0, 0.7965, 0.25], ["Al", "8f", 0.1288, 0.4261, 0.1688], ["O", "8f", 0.1003, 0.2671, 0.059], ["O", "8f", 0.1199, 0.4514, 0.4595], ["O", "8f", 0.1317, 0.0782, 0.6875]], "relaxed_in": "r²SCAN", "starting_structure": "a calculated one from the Alexandria database"}, "values": {"electron_frohlich_coupling": null, "electron_polaron_binding_meV": null, "electron_polaron_mass_m_e": null, "hole_frohlich_coupling": null, "hole_polaron_binding_meV": null, "hole_polaron_mass_m_e": null, "mean_longitudinal_polar_phonon_meV": null}, "ground_state": {"method": "r²SCAN", "program": "dft", "energy_above_hull_meV_per_atom": 112, "magnetic_order": "none"}, "notes_on_the_results": {"notes": ["A vibration at Γ is imaginary, at 40i cm⁻¹, so the crystal would distort. That vibration's kinetic energy is 83% Bi and 12% O.", "ε∞ is 3.84. What follows is for the undistorted crystal, and leaves out any vibration that stays imaginary with the long wave's own field. By the others, 1/ε∞ − 1/ε₀, as a mean over directions, is 0.232. The longitudinal polar modes that screen most lie between 13 and 105 meV. One mean stands for them only roughly. Of all this, only ε∞ counts as a value.", "Electrons, at a point near k = (0.64, 0.04, −0.11): the conductivity mass is 1.4, and α uses ⟨√m⟩² = 1.7. Summed over the polar modes, α is 5.61, and with a mean phonon of 45 meV the length √(ħ/2mω) is 7.1 Å. The polaron is bound by 281 meV, and its mass is 22. With the band's anisotropy, the coupling is taken to add to the polaron's mass as α = 7.09 would in a round band. By direction and band, the masses run from about 0.78 to 5.4 or more, so one mass stands for them only roughly. The polaron's binding and mass are unsure, since so strongly coupled a carrier may well trap itself and hop, which a large polaron's model doesn't describe. None of these numbers for the electrons counts as a value, since the crystal would distort.", "Holes, at a point near k = (0.07, 1, −0.33): the conductivity mass is 2.5, and α uses ⟨√m⟩² = 2.8. Summed over the polar modes, α is 7.41, and with a mean phonon of 44 meV the length √(ħ/2mω) is 5.6 Å. The polaron is bound by 388 meV, and its mass is 74. By direction and band, the masses run from about 1.8 to 6.2 or more, so one mass stands for them only roughly. The polaron's binding and mass are unsure, since so strongly coupled a carrier may well trap itself and hop, which a large polaron's model doesn't describe. None of these numbers for the holes counts as a value, since the crystal would distort.", "The remaining notes are on the crystal's structure and ground state.", "Without spin–orbit coupling, a wide gap in r²SCAN of an oxide of Bi is typically within about 10% of the measured edge of absorption."]}, "run_times": {"this_property": ["r²SCAN DFPT Γ-point phonons, permittivity and Born charges with their ground state (20 atoms, 36 k-points, further k-points of its own for the field's response): 50 s on 16 vCPUs (Intel Xeon).", "r²SCAN single point with band energies, 2 runs (20 atoms, 36 k-points): 19 s (bands at 196 k-points) and 20 s (bands at 393 k-points) on 16 vCPUs (Intel Xeon).", "r²SCAN single point with band energies (20 atoms, 36 k-points, bands at 1 k-point): 9 s on 4 vCPUs (Intel Xeon).", "Together these used 24 vCPU-minutes."]}}